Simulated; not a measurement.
{"formula": "Nd2O3", "space_group": "Ia-3", "property": "band gap", "method": {"name": "HSE06, without phonons or spin–orbit coupling", "program": "our DFT code"}, "notes": ["HSE06's band edges were sought on its k-mesh, at points where the ground state's bands lie at or near their edges, and where its own levels pointed to a narrower gap. So a place that symmetry doesn't fix is usually taken from those bands, and is only rough.", "Real 4f levels can lie within the gap, and absorb light below it.", "Coordinates of k are in the reciprocal axes of the conventional cell.", "The remaining notes are on the crystal's structure and ground state.", "Nd is calculated as trivalent, with its 4f electrons held in the core, so their moment and levels are left out. Its PAW file is pslibrary's, regenerated with an added f projector that was set by agreement with VASP."], "structure": {"cell": {"a": 11.14}, "sites": [["Nd", "8a", 0, 0, 0], ["Nd", "24d", 0.2807, 0, 0.25], ["O", "48e", 0.1004, 0.1406, 0.6286]], "relaxed_in": "r²SCAN", "starting_structure": "a calculated one from the Materials Project"}, "values": {"band_gap_eV": 5.12, "gap_type": "indirect", "valence_top_at": "near k = (0.5, 0, 0)", "conduction_bottom_at": "Γ", "least_direct_gap_eV": 5.17, "least_direct_gap_at": "Γ"}, "measured": ["The measured optical gap is 4.8 ± 0.1 eV, at an unstated temperature, by spectroscopic ellipsometry, on an epitaxial film, taken here to be of the form with space group Ia-3 (Afanas’ev et al., Applied Physics Letters, 2008). The calculation holds the 4f electrons of Nd in the core, and so leaves out their levels, which may set a measured gap.", "A measured optical gap includes the effect of vibrations, which usually narrow it, by as much as 1 eV in the widest gaps. The exciton's binding lowers it too, and only some calculations include that. It can lie above a calculated one where the gap is indirect or forbidden, or where it is read from a Tauc plot, which depends on the kind of transition that is assumed.", "Measured on Nd2O3 (C-form, Ia-3): optical gap 4.0 eV (film, 298 K, UV absorption edge)."], "ground_state": {"method": "r²SCAN", "program": "our DFT code", "energy_above_hull_meV_per_atom": 0, "band_gap_eV": 4.15, "magnetic_order_without_4f_moments": "none"}, "notes_on_the_results": {"notes": ["At their nearest, the two edges' k-points lie 0.28 Å⁻¹ apart."], "on_the_method": {"known_error": "In our tests on crystals other than halides to which it gave 4 to 6 eV, HSE06 missed 14 measured band gaps by 0.4 eV on average, nearly always too narrow, and 28 edges of absorption by as much, either way."}}, "run_times": {"this_property": ["Our DFT code, HSE06 single point with band energies (40 atoms, 2×2×2 k-mesh, bands at 4 k-points): 7.3 min on 16 vCPUs (AMD EPYC)."]}}